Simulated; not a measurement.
{"material": "amorphous In₈Ga₅Te₈₇", "nominal_atomic_percent": {"Ga": 5.0, "In": 8.0, "Te": 87.0}, "how_its_cells_were_made": "A learned potential (a NEP) cooled 6 melts of about 100 atoms (starting temperature 1200 K) at 0.7 K/ps, under 0.3 GPa, and another, PET-MAD, annealed them. VASP, in r²SCAN+rVV10 without spin, then relaxed each glass's atoms and volume at 0 K. The melts were cooled under a load, which was chosen to bring six trial glasses near their measured densities. So fast a quench leaves more disorder than a real glass has, and the composition may really crystallise or unmix.", "cell": "Number 1 of 6. One cell's values scatter about the glass's.", "atoms_in_the_cell": {"Ga": 5, "In": 9, "Te": 90}, "structure": {"method": "A learned potential's quench, last relaxed in r²SCAN+rVV10 by our DFT code.", "cubic_cell_side_angstrom": 15.631, "positions_angstrom": {"Ga": [[1.75, 9.48, 3.08], [8.51, 7.5, 5.04], [8.91, 1.42, 13.88], [5.57, 1.66, 3.16], [8.51, 8.97, 8.64]], "In": [[2.66, 12.46, 9.34], [4.88, 8.66, 9.22], [4.29, 3.53, 5.68], [5.3, 9.99, 5.53], [9.36, 14.79, 3.88], [12.0, 3.5, 14.12], [14.48, 2.31, 1.7], [3.29, 5.03, 1.73], [0.95, 11.76, 5.9]], "Te": [[14.93, 2.88, 11.58], [10.26, 13.95, 8.21], [0.1, 11.37, 12.0], [10.58, 15.01, 13.5], [14.23, 11.05, 9.7], [0.23, 4.64, 4.2], [5.62, 8.25, 11.88], [8.59, 12.86, 15.05], [13.11, 0.95, 8.28], [6.86, 0.68, 7.17], [3.56, 13.01, 6.63], [1.33, 5.68, 9.01], [14.72, 0.32, 10.56], [13.91, 3.47, 7.81], [6.56, 0.31, 14.64], [8.17, 11.99, 11.9], [7.13, 11.1, 3.73], [14.82, 7.75, 5.37], [1.99, 15.59, 13.56], [0.92, 12.03, 2.98], [2.17, 9.43, 11.92], [7.98, 6.78, 15.09], [9.58, 0.97, 7.66], [13.64, 1.2, 14.78], [6.84, 14.39, 5.07], [13.15, 12.22, 15.59], [11.28, 13.37, 5.43], [2.51, 9.31, 5.72], [14.07, 5.26, 14.9], [3.86, 12.58, 2.96], [9.34, 10.01, 4.98], [9.91, 12.81, 1.91], [6.51, 10.63, 8.08], [6.55, 10.9, 15.35], [2.68, 15.4, 10.15], [15.49, 13.98, 14.51], [12.82, 1.48, 4.29], [11.81, 15.03, 0.5], [13.3, 14.28, 3.66], [11.78, 8.28, 0.76], [11.45, 9.38, 10.91], [15.49, 7.84, 2.44], [13.53, 6.2, 11.73], [11.82, 7.28, 6.54], [10.65, 6.93, 14.27], [10.69, 10.43, 8.44], [14.7, 7.23, 9.51], [9.15, 6.66, 7.48], [3.42, 7.25, 0.04], [7.74, 8.88, 1.15], [5.79, 5.26, 10.99], [1.61, 11.77, 15.1], [6.85, 3.54, 4.52], [3.3, 1.2, 4.39], [0.31, 2.6, 6.06], [5.28, 14.77, 10.89], [15.54, 13.11, 8.33], [13.61, 11.3, 2.82], [6.68, 15.29, 1.98], [5.88, 7.22, 5.17], [0.54, 8.24, 15.14], [5.83, 3.69, 1.42], [10.61, 11.17, 12.94], [3.46, 3.09, 8.32], [13.15, 4.8, 1.84], [8.44, 8.34, 11.25], [2.85, 5.73, 4.45], [8.85, 14.38, 10.79], [11.78, 3.96, 11.29], [2.57, 1.03, 0.54], [2.12, 2.87, 12.0], [1.34, 3.57, 0.24], [8.72, 2.28, 11.38], [0.53, 0.03, 2.17], [3.28, 0.21, 7.35], [11.41, 4.99, 5.06], [9.65, 3.21, 15.55], [3.96, 9.48, 1.72], [5.03, 2.65, 14.42], [9.69, 6.06, 3.16], [2.18, 9.51, 9.12], [5.87, 2.57, 9.81], [8.67, 5.12, 11.31], [10.24, 1.76, 3.4], [3.72, 13.39, 0.29], [4.33, 12.24, 11.65], [13.56, 9.48, 14.57], [13.98, 10.38, 5.73], [2.32, 5.62, 11.57], [5.71, 6.26, 8.01]]}}, "density": {"method": "The volume that VASP's r²SCAN+rVV10 gave after the learned potential's quench.", "known_error": "It was about 4% under the measured density in 32 chalcogenide glasses and films.", "g_per_cm3": 5.59}, "thermal_conductivity": {"method": "Calculated by the harmonic theory of Allen and Feldman, in r²SCAN+rVV10 without spin, by our plane-wave PAW DFT code. That relaxed the cell's atoms again at its volume, to 0.003 eV/Å, and found its force constants by perturbation theory, at 420 eV and Γ. They were interpolated to 4×4×4 wavevectors. The long-ranged forces of the Born charges are left out in this cell, where the filled and empty levels at that k-point, which may be a defect's, lie within 0.5 eV, and the levels there are smeared by 0.05 eV. A mode's diffusivity sums its couplings to the others by the heat flux, and we gave that sum's delta function a Gaussian's standard deviation of 0.25 meV, which is four spacings of the lower half of the modes. The modes have Bose–Einstein statistics, and the structure is frozen at every temperature. Anharmonicity, the long free paths of sound waves, any electrons' heat and a film's interfaces are left out.", "known_error": "It usually reads low, and it failed its check on changes. For about 35 chalcogenide glasses and films at room temperature, it gave a median of about 0.75 of the measured value, and 0.6 to 1.15 for eight in ten. Most bulk selenides read about 0.7, as did Ge₂Sb₂Te₅, the best-measured film, while one laboratory's films and two Te-rich glasses mostly read high. It followed the changes among bulk Ge–Ga–Se glasses, but among like tellurides it did worse than assuming none. Other temperatures are unchecked, and many such glasses soften or crystallise below 600 K.", "at_300_k_w_per_m_k": 0.121, "along_x_y_and_z_at_300_k_w_per_m_k": [0.122, 0.125, 0.117], "by_temperature_w_per_m_k": {"100 K": 0.115, "150 K": 0.119, "200 K": 0.12, "250 K": 0.121, "300 K": 0.121, "400 K": 0.122, "500 K": 0.122, "600 K": 0.122}}, "run_times": ["r²SCAN+rVV10 relaxation, perturbation theory and Allen–Feldman sums in our DFT code (104 atoms): 6,176 s on 16 vCPUs (AMD EPYC)."]}